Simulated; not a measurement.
{"material": "Pd₂Si on InAlAs₂(001)", "family": "semiconductors under one contact", "design": {"semiconductor": "InAlAs2", "face": "(001)", "contact": "Pd2Si"}, "name": "Pd₂Si on InAlAs₂(001)", "semiconductor": "InAlAs2", "semiconductor_face": "(001)", "contact": "Pd2Si", "contact_structure": "Fe₂P type", "contact_space_group": "P-62m", "spin": "none, so any magnetic order is left out", "terminating_element": null, "segregated_element": null, "method": "Periodic cells of alternating semiconductor and contact, each with two interfaces and its own orientation of the contact, which takes the strain. The learned potential PET-MAD chose each cell's endings and arrangement. Our DFT code then relaxed all but the semiconductor's middle in r²SCAN (PAW, 480 eV). A barrier joins r²SCAN's Fermi level to the bulk's HSE06 band edges through the electrostatic potential in that middle, with spin–orbit coupling in the valence edge. It and the interface energy are means of the cell's two interfaces. The interface energy is against the bulk semiconductor and the strained contact, whose strain energy is the learned potential's, at the chemical potentials given, which are in the middle of any range that is left free, and against the pure element for any added atoms. That with no reservoir has each cell at the potentials that favour it least, of those that the two crystals allow with the difference between the two mixed elements held as given. A relaxation has settled once its forces are under 0.12 eV/Å and the next step promises under 0.03 eV, or once they are under 0.35 eV/Å and two steps have gained under 0.03 eV.", "check_against_measurements": {"summary": "The calculated electron barriers were compared with 84 published values, for cleanly laid metals and a few silicides on 16 semiconductors, and their difference between two semiconductors under one contact was 0.42 eV off (root mean square), or 0.38 eV without two partly finished cases. Diamond, SiC, GaN and ZnO were then set aside, as their barriers had been 0.6 to 1.2 eV off in separate checks of changing the contact, and on the other eleven it was 0.30 eV off, against 0.58 eV for predicting none, with barriers that were 0.16 eV too low on average, and nearly 0.4 eV on ZnS, ZnTe and CdTe. The difference between two contacts on one III–V crystal was worse than predicting none, and so was that between two nitrides or other such compounds on Si or Ge. On Ge, counting a later comparison, six of the seven contacts that were calculated under 0.35 eV measure 0.49 to 0.60. The ordered alloys, InAs, GaSb, AlSb, AlP, BP, BAs, BeTe, CdSe, the polar faces of CdS, compound contacts on any of these but Si and Ge, hole barriers, interface energies and the effect of changing the face are unchecked.", "properties": {"electron barrier": {"bar": "missed, with an error in a change of 0.42 eV, against a bar of 0.40 and 1.50 for predicting no change, once two partly finished cases are counted", "least_change_taken_as_resolved": "0.45 eV"}}, "failed": {"a barrier's change between two contacts on one III–V crystal": "an error in a change of 0.22 eV, against a bar of 0.40 and 0.17 for predicting no change", "a barrier's change between two nitrides or other such compounds on Si or Ge": "an error in a change of 0.36 eV, against a bar of 0.40 and 0.26 for predicting no change"}}, "notes": ["with one cell, the barrier is that of the arrangement found, and another search could give a different one", "arsenic's chemical potential is against its layers as r²SCAN relaxed them, which lie much further apart than in grey arsenic", "every interface is clean and at 0 K; the search lets the outer 3 to 4 Å of each crystal mix, which for a reactive metal can take up most or all of the contact, as that may be only 11 Å thick", "the search is short and can miss the lowest arrangement, and the barriers have no image lowering or band bending", "the k-mesh is shifted to leave out the zone's centre, so states at a band's very edge aren't sampled; a negative barrier means that the Fermi level lies in the band, and its size is rough", "VASP supplied the band edges' small steps from the k-mesh to the true extrema, and the spin–orbit shift", "the two mixed elements' chemical potentials differ as the energies of formation of InAs and AlAs do, or as nearly as the contact allows", "InAlAs₂ is an ordered crystal, which stands for the alloy with equal parts"], "caution": "Some of these results are doubtful; see the notes after them.", "electron_barrier_eV": 0.63, "hole_barrier_eV": 0.73, "hse06_band_gap_eV": 1.36, "interface_energy_J_per_m2": 1.0, "interface_energy_with_no_reservoir_J_per_m2": 1.55, "values_are": "means over the cells", "cells_without_a_result": 0, "barrier_standard_error_eV": 0.14, "barrier_standard_error_is": "from the 0.14 eV by which such a contact's cells usually scatter", "chemical_potentials_against_the_elements_eV": {"In": -0.37, "Al": -0.85, "As": -0.37, "Pd": -0.52, "Si": -1.04}, "cells": [{"contact_face": "(10-10)", "contact_strains_percent": [1.5, -6.2], "area_angstrom2": 86.3, "formula": "Al18As34In21Pd64Si28", "electron_barrier_eV": 0.63, "hole_barrier_eV": 0.73, "interface_energy_J_per_m2": 1.0, "rough_electron_barriers_at_the_semiconductors_upper_and_lower_faces_from_the_field_in_its_middle_eV": [0.51, 0.75], "depth_of_the_deepest_atom_whose_bonding_differs_from_the_bulks_angstrom": 3.5, "k_mesh": [4, 4, 1], "largest_force_eV_per_angstrom": 0.093, "relaxation_settled": true, "thickest_mixed_layer_angstrom": 1.5, "contact_atoms": 92, "contact_atoms_over_3.6_angstrom_from_the_semiconductors": 64, "structure_from_the_learned_potential": {"lattice_angstrom": [[4.156, 8.311, 0.0], [-8.311, 4.156, 0.0], [-1.116, -3.664, 36.561]], "species": ["Pd", "Pd", "Pd", "Pd", "Pd", "Pd", "Pd", "Pd", "Si", "Pd", "Si", "Pd", "Pd", "Si", "Si", "Pd", "Pd", "Pd", "Pd", "In", "In", "In", "In", "As", "As", "As", "As", "Pd", "In", "Al", "Al", "Al", "Al", "Al", "As", "As", "As", "As", "As", "In", "In", "In", "In", "In", "As", "As", "As", "As", "As", "Al", "Al", "Al", "Al", "Al", "As", "As", "As", "As", "As", "In", "In", "In", "In", "In", "As", "As", "As", "As", "As", "Al", "Al", "Al", "Al", "Al", "As", "As", "As", "As", "As", "In", "In", "In", "In", "In", "As", "As", "As", "As", "As", "In", "Al", "Al", "Al", "Pd", "Pd", "Pd", "Pd", "Pd", "Pd", "Si", "Pd", "Pd", "Si", "Si", "Si", "Pd", "Pd", "Pd", "Pd", "Pd", "Pd", "Pd", "Pd", "Si", "Si", "Si", "Si", "Pd", "Pd", "Pd", "Pd", "Pd", "Pd", "Pd", "Pd", "Si", "Si", "Si", "Si", "Pd", "Pd", "Pd", "Pd", "Pd", "Pd", "Pd", "Pd", "Si", "Si", "Si", "Si", "Pd", "Pd", "Pd", "Pd", "Pd", "Pd", "Pd", "Pd", "Si", "Si", "Si", "Si", "Pd", "Pd", "Pd", "Pd", "Pd", "Pd", "Pd", "Pd", "Si", "Si", "Si", "Si"], "cartesian_positions_angstrom": [[0.655, 4.198, -13.999], [-4.627, 9.389, -14.032], [-1.314, 10.389, -13.984], [-2.272, 3.231, -14.0], [-5.541, 7.23, -12.561], [-2.502, 8.155, -12.886], [-0.27, 2.064, -12.461], [0.943, 9.302, -12.716], [1.93, 5.462, -12.333], [-0.204, 6.678, -12.029], [-3.185, 10.594, -12.463], [3.075, 7.652, -12.07], [-6.232, 4.444, -12.192], [-1.092, 4.455, -12.272], [-4.085, 3.291, -12.399], [-3.242, 5.48, -12.245], [-4.414, 9.343, -10.85], [0.711, 4.219, -10.67], [-1.217, 9.955, -11.098], [-5.882, 6.251, -10.106], [2.22, 9.748, -10.283], [-2.345, 7.513, -10.344], [1.619, 6.784, -9.772], [-4.164, 1.985, -8.796], [-4.43, 10.345, -8.43], [0.075, 2.212, -8.654], [-3.785, 6.208, -8.462], [-0.687, 6.131, -8.8], [-2.508, 11.711, -9.677], [-4.063, 4.027, -7.304], [-4.12, 8.254, -7.102], [-0.027, 0.099, -7.182], [0.0, 4.305, -7.314], [-0.068, 8.139, -7.434], [-6.185, 4.157, -5.944], [-6.265, 8.314, -5.903], [1.998, 8.327, -5.938], [-2.041, 4.137, -5.897], [-2.014, 8.32, -5.88], [-2.078, 10.389, -4.298], [-6.233, 6.233, -4.298], [2.078, 6.233, -4.298], [-2.078, 2.078, -4.298], [-2.078, 6.233, -4.298], [-4.156, 2.078, -2.695], [-4.156, 6.233, -2.695], [-4.156, 10.389, -2.695], [0.0, 2.078, -2.695], [0.0, 6.233, -2.695], [-4.156, 4.156, -1.348], [-4.156, 8.311, -1.348], [0.0, 0.0, -1.348], [0.0, 4.156, -1.348], [0.0, 8.311, -1.348], [-6.233, 4.156, 0.0], [-6.233, 8.311, 0.0], [2.078, 8.311, 0.0], [-2.078, 4.156, 0.0], [-2.078, 8.311, 0.0], [-2.078, 10.389, 1.603], [-6.233, 6.233, 1.603], [2.078, 6.233, 1.603], [-2.078, 2.078, 1.603], [-2.078, 6.233, 1.603], [-4.156, 2.078, 3.206], [-4.156, 6.233, 3.206], [-4.156, 10.389, 3.206], [0.0, 2.078, 3.206], [0.0, 6.233, 3.206], [-4.156, 4.156, 4.554], [-4.156, 8.311, 4.554], [0.0, 0.0, 4.554], [0.0, 4.156, 4.554], [0.0, 8.311, 4.554], [-6.226, 4.122, 5.899], [-6.219, 8.287, 5.918], [2.064, 8.365, 5.898], [-2.088, 4.13, 5.906], [-2.08, 8.295, 5.943], [2.008, 6.273, 7.432], [-1.998, 6.193, 7.518], [-2.093, 10.38, 7.54], [-6.358, 6.181, 7.5], [-2.125, 2.09, 7.574], [-4.165, 5.987, 9.063], [-4.233, 10.763, 9.155], [-0.063, 2.107, 9.196], [0.046, 6.205, 9.182], [-0.029, 10.148, 9.396], [-4.713, 8.416, 10.262], [-3.485, 3.92, 10.638], [0.203, 4.172, 10.53], [-2.195, 11.074, 10.728], [0.514, 8.036, 10.813], [-0.132, 0.327, 10.933], [-2.492, 6.553, 11.08], [-5.606, 5.392, 11.178], [-1.338, 2.988, 12.255], [-6.372, 8.033, 12.348], [1.992, 9.026, 12.392], [-0.196, 10.255, 12.398], [-3.176, 9.15, 12.429], [-1.129, 8.001, 12.491], [-7.517, 5.922, 12.588], [-4.229, 6.916, 12.689], [-0.286, 5.593, 12.671], [2.738, 6.626, 12.605], [-3.479, 4.574, 12.999], [-6.67, 3.473, 13.015], [0.665, 7.826, 14.103], [-0.529, 0.495, 14.178], [-5.678, 5.713, 14.217], [-2.334, 6.785, 14.199], [-3.959, 10.578, 14.487], [1.484, 5.471, 14.409], [-4.831, 3.36, 14.582], [-1.594, 4.456, 14.491], [-2.666, 2.17, 14.723], [-1.602, 9.398, 14.82], [0.404, 3.154, 14.674], [-4.711, 8.263, 14.722], [2.5, 7.188, 16.116], [-0.454, 6.164, 16.106], [-6.852, 4.035, 16.099], [-3.645, 5.17, 16.096], [-0.718, 1.298, 16.446], [0.388, 8.601, 16.414], [-5.862, 6.446, 16.477], [-2.694, 7.529, 16.464], [-1.403, 3.587, 16.802], [-4.501, 2.568, 16.843], [1.741, 4.557, 16.748], [-3.584, 9.756, 16.785], [-2.442, 1.512, 18.42], [-1.43, 8.737, 18.308], [0.682, 2.481, 18.361], [-4.523, 7.646, 18.407], [-3.22, 3.894, 18.425], [-2.281, 11.123, 18.324], [-0.061, 4.93, 18.352], [-5.361, 10.065, 18.404], [-4.392, 12.297, 18.351], [0.871, 7.161, 18.38], [-5.368, 4.98, 18.353], [-2.201, 6.063, 18.378], [-1.348, 3.634, 19.959], [-4.606, 2.523, 19.924], [1.695, 4.554, 20.003], [-3.486, 9.77, 19.963], [-0.702, 1.321, 20.296], [0.406, 8.608, 20.289], [-5.864, 6.452, 20.265], [-2.688, 7.51, 20.286], [-3.693, 5.12, 20.649], [-6.867, 4.096, 20.589], [-0.483, 6.228, 20.655], [2.597, 7.163, 20.626], [-2.665, 2.204, 21.986], [-1.607, 9.281, 21.961], [0.392, 3.226, 22.146], [-4.708, 8.304, 22.044], [-1.665, 4.432, 22.287], [-5.009, 3.295, 22.188], [1.591, 5.502, 22.278], [-3.77, 10.629, 22.307]]}, "structure_relaxed_in_r2scan": {"lattice_angstrom": [[4.156, 8.311, 0.0], [-8.311, 4.156, 0.0], [-1.028, -3.716, 36.497]], "species": ["Pd", "Pd", "Pd", "Pd", "Pd", "Pd", "Pd", "Pd", "Si", "Pd", "Si", "Pd", "Pd", "Si", "Si", "Pd", "Pd", "Pd", "Pd", "In", "In", "In", "In", "As", "As", "As", "As", "Pd", "In", "Al", "Al", "Al", "Al", "Al", "As", "As", "As", "As", "As", "In", "In", "In", "In", "In", "As", "As", "As", "As", "As", "Al", "Al", "Al", "Al", "Al", "As", "As", "As", "As", "As", "In", "In", "In", "In", "In", "As", "As", "As", "As", "As", "Al", "Al", "Al", "Al", "Al", "As", "As", "As", "As", "As", "In", "In", "In", "In", "In", "As", "As", "As", "As", "As", "In", "Al", "Al", "Al", "Pd", "Pd", "Pd", "Pd", "Pd", "Pd", "Si", "Pd", "Pd", "Si", "Si", "Si", "Pd", "Pd", "Pd", "Pd", "Pd", "Pd", "Pd", "Pd", "Si", "Si", "Si", "Si", "Pd", "Pd", "Pd", "Pd", "Pd", "Pd", "Pd", "Pd", "Si", "Si", "Si", "Si", "Pd", "Pd", "Pd", "Pd", "Pd", "Pd", "Pd", "Pd", "Si", "Si", "Si", "Si", "Pd", "Pd", "Pd", "Pd", "Pd", "Pd", "Pd", "Pd", "Si", "Si", "Si", "Si", "Pd", "Pd", "Pd", "Pd", "Pd", "Pd", "Pd", "Pd", "Si", "Si", "Si", "Si"], "cartesian_positions_angstrom": [[0.541, 4.229, -13.956], [-4.65, 9.489, -14.036], [-1.361, 10.484, -13.981], [-2.368, 3.258, -13.956], [-5.569, 7.328, -12.651], [-2.515, 8.269, -12.83], [-0.386, 2.05, -12.478], [0.784, 9.351, -12.594], [1.888, 5.46, -12.306], [-0.251, 6.614, -12.037], [-3.235, 10.672, -12.5], [2.962, 7.667, -12.01], [-6.26, 4.593, -12.236], [-1.17, 4.428, -12.194], [-4.176, 3.403, -12.397], [-3.259, 5.559, -12.211], [-4.449, 9.365, -10.833], [0.63, 4.135, -10.618], [-1.35, 10.362, -10.94], [-5.57, 6.412, -10.185], [2.207, 9.796, -10.232], [-2.148, 7.814, -10.276], [1.56, 6.66, -9.698], [-4.141, 1.994, -8.775], [-4.468, 10.299, -8.345], [0.228, 2.101, -8.689], [-3.605, 6.156, -8.438], [-0.812, 6.105, -8.801], [-3.202, 12.048, -9.978], [-4.026, 4.005, -7.294], [-4.078, 8.172, -7.077], [-0.023, 0.015, -7.105], [0.018, 4.262, -7.382], [-0.052, 8.139, -7.49], [-6.16, 4.15, -5.933], [-6.254, 8.301, -5.921], [1.981, 8.323, -5.926], [-1.997, 4.12, -5.888], [-1.968, 8.321, -5.868], [-2.078, 10.389, -4.298], [-6.233, 6.233, -4.298], [2.078, 6.233, -4.298], [-2.078, 2.078, -4.298], [-2.078, 6.233, -4.298], [-4.156, 2.078, -2.695], [-4.156, 6.233, -2.695], [-4.156, 10.389, -2.695], [0.0, 2.078, -2.695], [0.0, 6.233, -2.695], [-4.156, 4.156, -1.348], [-4.156, 8.311, -1.348], [0.0, 0.0, -1.348], [0.0, 4.156, -1.348], [0.0, 8.311, -1.348], [-6.233, 4.156, 0.0], [-6.233, 8.311, 0.0], [2.078, 8.311, 0.0], [-2.078, 4.156, 0.0], [-2.078, 8.311, 0.0], [-2.078, 10.389, 1.603], [-6.233, 6.233, 1.603], [2.078, 6.233, 1.603], [-2.078, 2.078, 1.603], [-2.078, 6.233, 1.603], [-4.156, 2.078, 3.206], [-4.156, 6.233, 3.206], [-4.156, 10.389, 3.206], [0.0, 2.078, 3.206], [0.0, 6.233, 3.206], [-4.156, 4.156, 4.554], [-4.156, 8.311, 4.554], [0.0, 0.0, 4.554], [0.0, 4.156, 4.554], [0.0, 8.311, 4.554], [-6.224, 4.106, 5.901], [-6.228, 8.316, 5.925], [2.058, 8.355, 5.89], [-2.088, 4.117, 5.897], [-2.084, 8.309, 5.95], [1.99, 6.293, 7.488], [-1.991, 6.183, 7.5], [-2.103, 10.382, 7.59], [-6.324, 6.185, 7.488], [-2.1, 2.075, 7.572], [-4.156, 5.998, 9.058], [-4.257, 10.781, 9.176], [-0.03, 2.114, 9.161], [-0.009, 6.18, 9.215], [0.004, 10.195, 9.357], [-4.721, 8.407, 10.249], [-3.441, 3.937, 10.616], [0.262, 4.142, 10.52], [-2.179, 11.109, 10.763], [0.453, 8.065, 10.79], [-0.128, 0.36, 10.936], [-2.447, 6.635, 11.048], [-5.576, 5.398, 11.192], [-1.281, 2.974, 12.239], [-6.376, 8.038, 12.379], [1.988, 9.035, 12.319], [-0.186, 10.282, 12.399], [-3.165, 9.21, 12.402], [-1.147, 8.041, 12.506], [-7.468, 5.903, 12.612], [-4.187, 6.966, 12.65], [-0.279, 5.615, 12.659], [2.726, 6.615, 12.581], [-3.418, 4.589, 12.976], [-6.648, 3.515, 13.061], [0.682, 7.859, 14.062], [-0.562, 0.486, 14.13], [-5.592, 5.754, 14.202], [-2.313, 6.776, 14.192], [-3.968, 10.595, 14.458], [1.489, 5.451, 14.384], [-4.794, 3.372, 14.56], [-1.537, 4.454, 14.464], [-2.628, 2.203, 14.694], [-1.602, 9.392, 14.804], [0.419, 3.082, 14.697], [-4.639, 8.292, 14.703], [2.487, 7.183, 16.089], [-0.391, 6.142, 16.055], [-6.854, 4.101, 16.067], [-3.609, 5.193, 16.1], [-0.756, 1.274, 16.414], [0.381, 8.6, 16.391], [-5.795, 6.437, 16.475], [-2.667, 7.561, 16.438], [-1.379, 3.587, 16.783], [-4.488, 2.573, 16.804], [1.79, 4.528, 16.715], [-3.577, 9.791, 16.77], [-2.428, 1.512, 18.37], [-1.42, 8.766, 18.275], [0.698, 2.467, 18.319], [-4.492, 7.657, 18.408], [-3.188, 3.914, 18.374], [-2.262, 11.14, 18.288], [-0.028, 4.913, 18.316], [-5.364, 10.054, 18.392], [-4.388, 12.276, 18.328], [0.877, 7.161, 18.361], [-5.344, 4.964, 18.331], [-2.141, 6.079, 18.332], [-1.329, 3.613, 19.922], [-4.566, 2.559, 19.874], [1.701, 4.517, 19.982], [-3.468, 9.793, 19.926], [-0.744, 1.291, 20.26], [0.404, 8.622, 20.255], [-5.855, 6.441, 20.195], [-2.621, 7.548, 20.232], [-3.646, 5.183, 20.583], [-6.866, 4.123, 20.568], [-0.446, 6.21, 20.624], [2.583, 7.125, 20.62], [-2.66, 2.196, 21.949], [-1.548, 9.324, 21.898], [0.392, 3.203, 22.122], [-4.705, 8.373, 22.025], [-1.649, 4.427, 22.234], [-4.904, 3.353, 22.122], [1.504, 5.448, 22.266], [-3.742, 10.649, 22.24]]}}], "notes_on_the_results": {"notes": ["the search could add or remove atoms at the chemical potentials given, as if from a reservoir, and the interface energy includes what that gained; had the two crystals been their only source, with pure elements left over or the alloy's proportions shifted, the same cells would give 1.55 J/m², or less if those elements reacted in turn", "along (001) this ordered alloy is a stack of pure planes, and the search tried only three of each face's four endings, so which parent compound's layer meets the contact, and a surplus of up to a plane, may come from that limit or from only a slight preference"]}, "run_times": ["structure search with the learned potential PET-MAD (165 atoms): 771 s on 16 vCPUs (AMD EPYC).", "r²SCAN relaxation in our DFT code (165 atoms): 531 s on 16 vCPUs (Intel Xeon).", "r²SCAN single point in our DFT code (165 atoms): 809 s on 60 vCPUs (AMD EPYC)."]}